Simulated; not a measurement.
{"formula": "LaPd2Au3", "space_group": "P6/mmm", "property": "plasma frequency and Fermi velocity", "method": {"name": "r²SCAN", "program": "The DFT code and BoltzTraP2 26.3.1", "known_error": "In our tests on 28 metals, its plasma frequencies missed the measured ones by 13% in the median and were mostly too high, most of all in the magnets Fe and FeSn, at 1.7 and 2.6 times the measured."}, "notes": ["BoltzTraP2 interpolated the bands from 363 irreducible k-points. The sums over the Fermi surface are at 300 K, without spin–orbit coupling. The plasma frequency is Drude's, unscreened. All electrons are taken to have one mean free path λ, which isn't calculated. Correlations that make electrons heavier are left out."], "caution": "The crystal's structure or ground state is in some doubt; see the notes after the results.", "structure": {"cell": {"a": 5.484, "c": 4.579}, "sites": [["La", "1a", 0, 0, 0], ["Pd", "2c", "1/3", "2/3", 0], ["Au", "3g", 0.5, 0, 0.5]], "relaxed_in": "r²SCAN", "starting_structure": "a calculated one from the Open Quantum Materials Database"}, "values": {"plasma_frequency_eV": 3.41, "rms_fermi_velocity_1e5_m_per_s": 6.23, "resistivity_times_mean_free_path_1e-16_ohm_m2": 28.3, "lowest_plasma_frequency_eV": 3.31, "highest_plasma_frequency_eV": 3.61, "resistivity_times_mean_free_path_along_best_axis_1e-16_ohm_m2": 25.6, "resistivity_times_mean_free_path_along_worst_axis_1e-16_ohm_m2": 29.9}, "ground_state": {"method": "r²SCAN", "program": "dft", "energy_above_hull_meV_per_atom": 55, "magnetic_order": "none"}, "notes_on_the_results": {"notes": ["The plasma frequency is 3.31 eV in the ab plane and 3.61 along c, with a root mean square of 3.41. On their own k-mesh, these sums have 0.23 states per eV and atom at the Fermi level.", "The resistivity times λ is 29.9 × 10⁻¹⁶ Ω m² in the ab plane and 25.6 along c, with a harmonic mean of 28.3.", "The remaining notes are on the crystal's structure and ground state.", "The crystal lies 55 meV per atom above another structure of this formula, one built by analogy with a form of CePt₂Au₃, in space group Imm2."]}, "run_times": {"this_property": ["r²SCAN single point with band energies, 2 runs (6 atoms, 441 k-points): 15 s (bands at 152 k-points) and 17 s (bands at 72 k-points) on 4 vCPUs (AMD EPYC).", "r²SCAN single point with band energies, 3 runs (6 atoms, 441 k-points): from 10 s (bands at 320 k-points) to 12 s (bands at 363 k-points) on 16 vCPUs (AMD EPYC), summing to 33 s.", "BoltzTraP2, band interpolation and Boltzmann transport, 3 runs (6 atoms, 6 bands): from 8 s (72 irreducible k-points) to 10 s (363 irreducible k-points) on 4 vCPUs (AMD EPYC), summing to 28 s.", "Together these used 13 vCPU-minutes."]}}